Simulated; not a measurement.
{"formula": "MgCd3O4", "space_group": "Cmmm", "property": "large polarons", "method": {"name": "r²SCAN, by Fröhlich's model and Feynman's solution of it, from the band masses, the Born charges and the vibrations at Γ", "program": "dft", "known_error": "In our tests on six simple semiconductors and halides, the electrons' coupling lay within 20% of the value that follows from measurements in five (listed by Devreese, arXiv:cond-mat/0004497) and was half of it in CuCl (whose measured phonon we took from memory), and holes, edges of d or f bands and compounds of Pb, Bi or Po weren't tested."}, "notes": ["Masses are in electron masses, at the polar phonons' energy from each band edge, and α is the Fröhlich coupling. The model leaves out short-range forces, which can trap a carrier whatever its α.", "Here k is in the reciprocal vectors of the cell that is given.", "The remaining notes are on the crystal's structure and ground state.", "The gap of an oxide of Zn, Cd, In or tetravalent Sn in r²SCAN is often half the real one."], "caution": "Some of these results are doubtful; see the notes after them.", "values": {"electron_frohlich_coupling": 0.997, "electron_polaron_binding_meV": 60, "electron_polaron_mass_m_e": 0.23, "hole_frohlich_coupling": null, "hole_polaron_binding_meV": null, "hole_polaron_mass_m_e": null, "mean_longitudinal_polar_phonon_meV": 59}, "structure": {"cell": {"a": 6.524, "b": 9.219, "c": 3.245}, "sites": [["Mg", "2a", 0, 0, 0], ["Cd", "2b", 0.5, 0, 0], ["Cd", "4f", 0.25, 0.25, 0.5], ["O", "4h", 0.2318, 0, 0.5], ["O", "4i", 0, 0.237, 0]], "relaxed_in": "r²SCAN", "starting_structure": "a guess, made by putting other elements into another crystal's structure, and relaxing or resizing it with learned potentials"}, "ground_state": {"method": "r²SCAN", "program": "dft", "energy_above_hull_meV_per_atom": 61, "magnetic_order": "none"}, "notes_on_the_results": {"notes": ["ε∞ is 4.96 and ε₀ is 18.6, and 1/ε∞ − 1/ε₀, as a mean over directions, is 0.148. The longitudinal polar modes that screen most lie between 42 and 66 meV.", "Electrons, at Γ: the conductivity mass is 0.19, and α uses ⟨√m⟩² = 0.19. Summed over the polar modes, α is 1.00, and with a mean phonon of 59 meV the length √(ħ/2mω) is 18.2 Å. The polaron is bound by 59.5 meV, and its mass is 0.23.", "Holes, at Γ: the conductivity mass is 0.73, and α uses ⟨√m⟩² = 1.0. Summed over the polar modes, α is 2.27, and with a mean phonon of 59 meV the length √(ħ/2mω) is 8.0 Å. The polaron is bound by 138 meV, and its mass is 1.2. With the band's anisotropy, the coupling is taken to add to the polaron's mass as α = 2.66 would in a round band. By direction and band, the masses run from about 0.40 to 3.6 or more, so one mass stands for them only roughly. None of these numbers for the holes counts as a value, since in r²SCAN another valley at the zone-boundary point k = (0, 1, 0.5), or a flat stretch of the band, lies within 0.05 eV of their edge, and the model leaves that out.", "With so narrow a calculated gap, ε∞ and a light band's mass can be far off, and the polarons' values with them.", "The remaining notes are on the crystal's structure and ground state.", "Learned potentials relaxed some other structures of this formula and put them higher, and DFT didn't calculate them, so one may still be lower."]}, "run_times": {"this_property": ["r²SCAN DFPT Γ-point phonons, permittivity and Born charges with their ground state (8 atoms, 384 k-points, further k-points of its own for the field's response): 45 s on 16 vCPUs (AMD EPYC).", "r²SCAN single point with band energies, 4 runs (8 atoms, 240 k-points): from 8 s (bands at 62 k-points) to 15 s (bands at 38 k-points) on 4 vCPUs (Intel Xeon), summing to 46 s.", "Together these used 15 vCPU-minutes."]}}